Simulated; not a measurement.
{"formula": "RhSe2", "space_group": "Pa-3", "property": "relaxed structure and ground state", "method": {"name": "OFR2", "program": "VASP 6.6.1", "in_general": "The crystal is relaxed with density functional theory in VASP, a plane-wave PAW code, using OFR2, a meta-GGA functional that takes the density's Laplacian in place of the orbitals' kinetic energy, with spin. DFT starts from a learned potential's guess (PET-MAD or PET-OMat) where that lies near the starting structure, and from the starting structure too where the guess goes far. A few collinear magnetic orders are tried wherever a moment survives, and the relaxation keeps the starting symmetry unless such an order lowers it. All this is at 0 K, for perfectly ordered crystals, without zero-point energy, spin–orbit coupling, a Hubbard U or long-range dispersion forces. VASP gives the energies, forces and stresses, and our own optimiser moves the atoms and the cell, with the stress corrected for the finite cutoff. In our tests 14 of 17 magnets with up to four atoms gave a result, for 4 to 38 core-hours each, and most larger ones hadn't after three hours on 16 CPUs. Its stress missed its energy's slope by enough to move the volumes of elemental H, Mn and Fe by 4 to 5%, and its forces on Zr were noisy by up to 0.08 eV/Å. Two elements that it doesn't take here converged in it to energies that seem too low by over 0.1 eV per atom, and a compound could do the same.", "caveats": ["In our tests this functional took one or more elements, which it isn't run on, to energies that seem too low by over 0.1 eV per atom. A compound could do the same."]}, "values": {"volume_Å3_per_atom": 18.09, "density_g_per_cm3": 7.98, "formation_energy_eV_per_atom": -0.462, "band_gap_eV": 0.0, "magnetic_order": "none"}, "structure": {"cell": {"a": 6.01}, "sites": [["Rh", "4a", 0, 0, 0], ["Se", "8c", 0.3761, 0.3761, 0.3761]], "relaxed_in": "OFR2", "starting_structure": "a calculated one from the Materials Project", "before_relaxation": {"space_group": "Pa-3", "cell": {"a": 6.05}, "sites": [["Rh", "4a", 0, 0, 0], ["Se", "8c", 0.3773, 0.3773, 0.3773]]}}, "notes_on_the_results": {"notes": ["Relaxed RhSe₂: space group Pa-3, 12 atoms in the primitive cell, 18.09 Å³ per atom, 7.98 g/cm³", "Neighbours: Rh has 6 Se at 2.49 Å [RhSe₆ octahedron, angles 85 to 95°]. Se has 3 Rh at 2.49 Å and 1 Se at 2.58 Å.", "Formation energy: −0.462 eV per atom, from fcc Rh (space group Fm-3m) and trigonal Se (space group P3_121).", "Magnetism: no moments. No lower state came from starting with parallel spins.", "Band gap (OFR2): none, so it is a metal. The density of states at the Fermi level, averaged over about 0.1 eV, is 0.80 per eV per atom."]}, "run_times": {"this_calculation": ["VASP, OFR2 single point, 4 runs (12 atoms): from 79 s (3×3×3 k-mesh, spin-polarised, light settings) to 3.3 min (108 k-points, spin-polarised, light settings) on 4 vCPUs, summing to 9.4 min.", "The learned potential PET-OMat, finite-difference Hessian to precondition DFT's relaxation (12 atoms): 8 s on 4 vCPUs (AMD EPYC).", "VASP, OFR2 relaxation (12 atoms, 5×5×5 k-mesh, 5 steps): 2.7 min on 16 vCPUs (AMD EPYC).", "VASP, OFR2 single point with band energies (12 atoms, 250 k-points, bands at 48 k-points): 2.4 min on 16 vCPUs (AMD EPYC).", "Together these used 2.0 vCPU-hours."]}}